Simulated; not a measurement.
{"formula": "Ba3PaV2O9", "space_group": "Cm", "property": "electric field gradients and quadrupole couplings", "method": {"name": "r²SCAN+U (U = 1 eV on V)", "program": "dft", "known_error": "In our tests on 74 crystals, none a known magnet or with a U, 83 quadrupole couplings lay typically 10% from the measured ones, but small ones can be far off, and in four salts with nearly degenerate d orbitals Fe's Mössbauer splittings were mostly 1.6 to 3 times too large."}, "notes": ["The gradients are for atoms at rest. Vzz is the tensor's principal value of largest size. A coupling is the size of eQVzz/h, for the isotope's tabulated quadrupole moment Q (Stone, IAEA, INDC(NDS)-0833, 2021). A site's number counts its element's sites in the structure's order.", "Spin–orbit coupling is left out, which can move the gradients at and beside Pa. In our tests it moved some heavy elements' by next to nothing, and Bi's in Bi₂Se₃ by over half.", "The gradients are those of the magnetic state, whose order, uneven filling of the orbitals or slight distortion can give a site a gradient or an asymmetry that the structure's symmetry forbids. Where it makes a site's atoms differ, the largest is given. An NQR line leaves out the hyperfine field of that order, which would split it.", "The remaining notes are on the crystal's structure and ground state.", "Few compounds of Pa have been made, so a missing competing phase is likelier than usual.", "In our tests on oxides, the gap in r²SCAN with a U missed measured ones by 0.5 eV on average, and was about as often too wide as too narrow.", "r²SCAN+U can choose the wrong magnetic order, or give one to a crystal that really has none.", "With a U, an order of the d orbitals can distort a crystal far more than it really does."], "caution": "Some of these results are doubtful; see the notes after them.", "structure": {"cell": {"a": 10.07, "b": 5.803, "c": 7.18, "beta": 90.04}, "sites": [["Ba", "2a", 0, 0, 0], ["Ba", "2a", 0.3312, 0, 0.3185], ["Ba", "2a", 0.6643, 0, 0.637], ["Pa", "2a", 0.3327, 0, 0.8185], ["V", "2a", 0.0005, 0, 0.4696], ["V", "2a", 0.6668, 0, 0.171], ["O", "2a", 0.1617, 0, 0.6417], ["O", "2a", 0.5099, 0, 0.9958], ["O", "2a", 0.8193, 0, 0.3063], ["O", "4b", 0.0787, 0.2521, 0.3164], ["O", "4b", 0.2445, 0.2586, 0.9964], ["O", "4b", 0.4179, 0.2617, 0.6391]], "relaxed_in": "r²SCAN+U (U = 1 eV on V)", "starting_structure": "a calculated one from the Alexandria database"}, "values": {"sites": {"Ba1": {"Vzz_1e21_V_per_m2": -0.8, "asymmetry": 0.84, "isotope": "137Ba", "quadrupole_coupling_size_MHz": 4.55, "highest_NQR_line_MHz": 2.53}, "Ba2": {"Vzz_1e21_V_per_m2": 3.13, "asymmetry": 0.78, "isotope": "137Ba", "quadrupole_coupling_size_MHz": 17.8, "highest_NQR_line_MHz": 9.77}, "Ba3": {"Vzz_1e21_V_per_m2": 0.93, "asymmetry": 0.45, "isotope": "137Ba", "quadrupole_coupling_size_MHz": 5.3, "highest_NQR_line_MHz": 2.73}, "Pa": {"Vzz_1e21_V_per_m2": null}, "V1": {"Vzz_1e21_V_per_m2": -5.48, "asymmetry": 0.07, "Vzz_axis": "towards a neighbouring O", "isotope": "51V", "quadrupole_coupling_size_MHz": 6.89, "highest_NQR_line_MHz": 1.48}, "V2": {"Vzz_1e21_V_per_m2": 4.52, "asymmetry": 0.01, "Vzz_axis": "towards a neighbouring O", "isotope": "51V", "quadrupole_coupling_size_MHz": 5.68, "highest_NQR_line_MHz": 1.22}, "O1": {"Vzz_1e21_V_per_m2": 1.4, "asymmetry": 0.09, "isotope": "17O", "quadrupole_coupling_size_MHz": 0.867, "highest_NQR_line_MHz": 0.26}, "O2": {"Vzz_1e21_V_per_m2": 1.35, "asymmetry": 0.11, "isotope": "17O", "quadrupole_coupling_size_MHz": 0.833, "highest_NQR_line_MHz": 0.249}, "O3": {"Vzz_1e21_V_per_m2": 2.26, "asymmetry": 0.05, "isotope": "17O", "quadrupole_coupling_size_MHz": 1.4, "highest_NQR_line_MHz": 0.42}, "O4": {"Vzz_1e21_V_per_m2": 4.15, "asymmetry": 0.13, "isotope": "17O", "quadrupole_coupling_size_MHz": 2.57, "highest_NQR_line_MHz": 0.769}, "O5": {"Vzz_1e21_V_per_m2": 1.94, "asymmetry": 0.32, "isotope": "17O", "quadrupole_coupling_size_MHz": 1.2, "highest_NQR_line_MHz": 0.354}, "O6": {"Vzz_1e21_V_per_m2": 1.27, "asymmetry": 0.52, "isotope": "17O", "quadrupole_coupling_size_MHz": 0.784, "highest_NQR_line_MHz": 0.225}}}, "ground_state": {"method": "r²SCAN+U", "program": "dft", "energy_above_hull_meV_per_atom": 20, "magnetic_order": "ferromagnetic"}, "notes_on_the_results": {"notes": ["In 10²¹ V/m², Vzz comes out as −13.6 (asymmetry 0.19) at Pa. That isn't given as a value, since the f shell may be partly filled, and this calculation can't be relied on for which of its orbitals are filled.", "By Löwdin's projections, V1's d orbitals hold 3.25 electrons, and dxy + dx²−y² − (dxz + dyz)/2 − dz² is −0.59, with z along the axis of Vzz; V2's d orbitals hold 3.17 electrons, and dxy + dx²−y² − (dxz + dyz)/2 − dz² is +0.51, with z along the axis of Vzz. These counts move charge from anions to cations, so they compare only between sites with like neighbours, and to about 0.03 electron. A positive imbalance makes Vzz more positive, but uneven p orbitals, which aren't counted, often outweigh it.", "Where the asymmetry is near 1, Vzz's sign and axis say little.", "The remaining notes are on the crystal's structure and ground state.", "The crystal's relaxation began in space group P-3m1 with 15 atoms in the primitive cell, and didn't keep that symmetry.", "The lowest calculated mixture of competing phases rests on the fitted energy of V, with which that metal's compounds are usually off by 0.1 eV for each of its atoms, and seldom by over 0.3. Alloys and other metal-rich compounds of V are left out in r²SCAN+U, and one of them might lower the mixture.", "The electrons with a U may settle in several states, and this is the lowest that a search found in this cell."]}, "run_times": {"this_property": ["r²SCAN+U single point with electric field gradients (30 atoms, 288 k-points, spin-polarised): 11 min on 16 vCPUs (Intel Xeon).", "r²SCAN+U single point (30 atoms, 288 k-points, spin-polarised): 9.7 min on 16 vCPUs (Intel Xeon).", "Together these used 5.5 vCPU-hours."]}}